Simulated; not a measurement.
{"formula": "SrFeTeO6", "space_group": "P-31c", "property": "Bader charges", "method": {"name": "r²SCAN+U (U = 2.5 eV on Fe), with Bader's analysis of the density", "program": "our DFT code", "known_error": "In our tests on over 100 crystals, our DFT code's and VASP's mean charges of an element differed by 0.01 e in the median, and by about 0.3 e at most, in perchlorates, where our DFT code's match a calculation with all the electrons."}, "notes": ["Sites are numbered by element in the order of the structure's list, and are given only where an element's atoms differ by 0.05 e or more.", "A range is over the atoms of one site, which the magnetic order or its distortion makes unlike.", "A Bader charge is not an oxidation state: in a salt it's usually smaller, and in an alloy it also counts how the atoms share the space.", "Our own script averages the atoms' charges, and gives any maximum of the density on a bond between two like atoms of a non-metal or metalloid to those atoms.", "The values leave out spin–orbit coupling.", "The remaining notes are on the crystal's structure and ground state.", "In our tests on oxides, the gap in r²SCAN with a U missed measured ones by 0.5 eV on average, and was about as often too wide as too narrow.", "r²SCAN+U can choose the wrong magnetic order, or give one to a crystal that really has none."], "caution": "The crystal's structure or ground state is in some doubt; see the notes after the results.", "structure": {"cell": {"a": 5.146, "c": 10.799}, "sites": [["Sr", "2b", 0, 0, 0], ["Fe", "2c", "1/3", "2/3", 0.25], ["Te", "2d", "2/3", "1/3", 0.25], ["O", "12i", -0.0034, 0.379, 0.1495]], "relaxed_in": "r²SCAN+U (U = 2.5 eV on Fe)", "starting_structure": "a calculated one from the Alexandria database"}, "values": {"mean_charges_e": {"Sr": 1.72, "Fe": 1.98, "Te": 3.42, "O": -1.19}, "charges_of_unlike_sites_e": {"O": {"from": -1.24, "to": -1.14}}, "mean_basin_volumes_Å3": {"Sr": 17.7, "Fe": 7.0, "Te": 8.6, "O": 15.1}}, "ground_state": {"method": "r²SCAN+U", "program": "our DFT code", "energy_above_hull_meV_per_atom": 18, "magnetic_order": "ferromagnetic", "kind_of_order_is_decided_in_this_method": false}, "notes_on_the_results": {"notes": ["The remaining notes are on the crystal's structure and ground state.", "The magnetic order is undecided, since the lowest states are too close to rank with confidence.", "The gap depends on the order: in r²SCAN+U and on the same k-points, another state, with opposed spins and no net moment, has a gap that is 0.17 eV wider.", "A distortion to a lower symmetry strains the crystal by up to 2.6% and shifts atoms by up to 0.09 Å, which is averaged out in the structure that is given."]}, "run_times": {"this_property": ["Our DFT code, r²SCAN+U single point with Bader charges (18 atoms, 192 k-points, spin-polarised): 40 s on 16 vCPUs (AMD EPYC)."]}}